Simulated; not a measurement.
{"formula": "Cu2AlBS4", "space_group": "I-4", "property": "self-trapping of a carrier as a small polaron", "of": {"carrier": "electron"}, "method": {"name": "r²SCAN supercell at one k-point, searched from several distortions in PBEsol, with the carrier's self-interaction avoided by taking its energy from an orbital of the distorted, neutral cell and its forces from a run with a twentieth of it", "program": "VASP 6.6.1, with our DFT code for the permittivities", "known_error": "In 34 cases in oxides and halides, of which only three were free holes, it agreed with measurement on whether a carrier traps itself."}, "notes": ["A starting distortion around a single atom was calculated for Cu and B, and for no other element.", "Only a few of the crystal's bonds and sites were distorted, so a trap elsewhere isn't ruled out.", "The remaining notes are on the crystal's structure and ground state.", "r²SCAN puts Cu's and Ag's filled d levels too high, so such a compound's gap is typically 0.6 to 1.1 eV too narrow, and can close."], "values": {"trapping_energy_eV": 0.0}, "structure": {"cell": {"a": 5.122, "c": 9.85}, "sites": [["Cu", "2a", 0, 0, 0], ["Cu", "2c", 0, 0.5, 0.25], ["Al", "2b", 0, 0, 0.5], ["B", "2d", 0, 0.5, 0.75], ["S", "8g", 0.2192, 0.2794, 0.6362]], "relaxed_in": "r²SCAN", "starting_structure": "a calculated one, made by putting other elements into a structure from the Materials Project or the Crystallography Open Database and relaxing it with the learned potential PET-OMat"}, "ground_state": {"method": "r²SCAN", "program": "our DFT code", "energy_above_hull_meV_per_atom": 12, "magnetic_order": "none"}, "notes_on_the_results": {"notes": ["The supercell has 48 atoms, and its images lie 9.5 Å apart. In that cell, at one mean-value k-point, away from Γ, VASP relaxed four starting distortions with PBEsol, in which none bound the electron, and then the likeliest of them with r²SCAN. In r²SCAN, at that k-point, the undistorted cell's lowest empty orbital is 41% on Cu, 26% on B, 24% on S and 8% on Al, counting only what lies within spheres about the atoms, which would miss much of it if it is s-like.", "No self-trapped electron was found. From the likeliest starting structure it spread too far to count as localised in both functionals, even when the forces that it exerts on the atoms were artificially increased. So the trapping energy is given as 0. A large polaron, wider than the cell, isn't ruled out."]}, "run_times": {"this_property": ["Our DFT code, r²SCAN single point (8 atoms, 75 k-points): 6 s on 4 vCPUs (AMD EPYC).", "Our DFT code, r²SCAN DFPT Γ-point phonons, permittivity and Born charges with their ground state (8 atoms, 128 k-points, further k-points of its own for the field's response): 17 s on 16 vCPUs (AMD EPYC)."]}}